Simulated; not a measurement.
{"formula": "La7RuCl12", "space_group": "R-3", "property": "magnetic ground state among collinear orders", "method": {"name": "r²SCAN+rVV10", "program": "dft", "known_error": "On insulators without a U in our tests, it told rightly whether a magnet has a net moment or is an antiferromagnet in 124 of 135, missed measured ordered moments by 0.4 μB on average, and gave an order to 9 of 22 that really have none. Its competing phases and elements may have used any of our builds. Put on one zero, their energies agreed within 0.13 meV per atom in nine of ten, but about one magnetic run in fifty ended in another state."}, "notes": ["The moments are spins alone, and a site's is that within a sphere whose radius is about 0.4 of its atom's shortest bond.", "A label such as La2 counts that element's sites, in the structure's order."], "caution": "Some of these results are doubtful; see the notes after them.", "values": {"magnetic_order": "antiferromagnetic", "kind_of_order_is_decided_in_this_method": false, "net_moment_μB_per_formula_unit": 0.0, "site_moments_μB": {"La2": [0.11, -0.11], "Ru": [0.24, -0.24]}, "list_of_orders": [{"order": "the ground state's order (spins opposed in all of the Ru–Ru pairs at 9.24 Å)", "energy_meV_per_magnetic_atom": -14.9}, {"order": "parallel spins (0.1 μB on Ru)", "energy_meV_per_magnetic_atom": 0}, {"order": "no moments", "energy_meV_per_magnetic_atom": 195}]}, "structure": {"cell": {"a": 14.895, "c": 9.845}, "sites": [["La", "3a", 0, 0, 0], ["La", "18f", 0.0337, 0.165, 0.3304], ["Ru", "3b", 0, 0, 0.5], ["Cl", "18f", 0.0294, 0.5773, 0.16], ["Cl", "18f", 0.0399, 0.184, 0.8506]], "relaxed_in": "r²SCAN+rVV10", "starting_structure": "a calculated one from the Alexandria database"}, "ground_state": {"method": "r²SCAN+rVV10", "program": "dft", "energy_above_hull_meV_per_atom": 88}, "notes_on_the_results": {"notes": ["Its opposed spins lie so far apart that its lead over parallel ones probably comes from another filling of the orbitals, and not from their coupling, so the kind of order isn't decided.", "By their coarse meshes of k-points, the list's energies can be several meV off.", "The crystal's relaxation moved far from the starting structure.", "Spins are opposed in all of the Ru–Ru pairs at 9.20 Å and in all at 9.84 Å. The spins form alternating (001) layers, 3.3 Å apart.", "This is the lowest state found from 14 collinear starts. The list's distances and energies, per Ru, are from rougher runs with fewer k-points, on the structure relaxed from parallel spins. With the two compared states relaxed and with the full k-points, this state lies 52 meV per Ru below parallel spins. In the list, the states at 0 and +195 are metals.", "This order ends lower than in the list, after a relaxation that shifts atoms by up to 0.06 Å.", "In r²SCAN+rVV10, a gap as narrow as this crystal's is often half the real one, or less."]}}